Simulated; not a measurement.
{"formula": "Cu2InAlSe3S", "space_group": "P1", "property": "second-order optical susceptibility", "method": {"name": "r²SCAN perturbation theory to third order, for the electrons at low frequency with the ions held", "program": "The DFT code, with our own scripts for the figures over directions", "known_error": "In our tests on CdTe, ZnGeP₂, GaAs and ZnO, whose gaps in r²SCAN are under 1.5 eV, the largest entries were 1.2, 1.2, 1.35 and 3.2 times those measured with infrared light (ZnO's by Zu et al., arXiv:2304.14532), and a smaller entry was far rougher."}, "notes": ["The response has local fields but no excitons, and keeps r²SCAN's own gap, which is about 0.8 eV on its k-mesh, though a mesh can miss the band edges.", "d is half of χ⁽²⁾, in Voigt's notation with x along a, y along b and z normal to both. Symmetry, and Kleinman's at low frequency, gives the entries that aren't listed, and all change sign in the inverted crystal.", "A powder's d is Kurtz and Perry's root mean square over orientations, which ignores phase matching. The largest d is a size, without its sign.", "Copper's filled 3d levels lie too high in r²SCAN, which often makes the gap far too narrow, so the electrons' response may be several times too large.", "The remaining notes are on the crystal's structure and ground state.", "r²SCAN puts Cu's and Ag's filled d levels too high, so such a compound's gap is typically 0.6 to 1.1 eV too narrow, and can close."], "values": {"powder_d_pm_per_V": 25.9, "largest_d_with_pump_and_harmonic_polarised_alike_pm_per_V": 46.2, "light_polarised_for_that_d": "at θ = 52° from z and φ = 109° from x", "d_pm_per_V": {"d32": -28.3, "d31": 18.9, "d14": 12.4, "d13": 12.4, "d11": 11.9, "d12": 4.03, "d33": -4.0, "d23": -3.89, "d22": -3.2, "d16": 2.11}, "refractive_indices_for_light_polarised": {"at θ = 37° from z and φ = −146° from x": 2.816, "at θ = 76° from z and φ = −36° from x": 2.839, "at θ = 57° from z and φ = 63° from x": 2.865}, "miller_ratio_pm_per_V": 0.074}, "structure": {"cell": {"a": 5.62, "b": 5.626, "c": 6.855, "alpha": 113.94, "beta": 113.94, "gamma": 90.16}, "sites": [["Cu", "1a", 0, 0, 0], ["Cu", "1a", 0.2374, 0.7029, 0.472], ["In", "1a", 0.7251, 0.2295, 0.4848], ["Al", "1a", 0.4758, 0.473, 0.9921], ["Se", "1a", 0.1289, 0.624, 0.7517], ["Se", "1a", 0.5946, 0.0918, 0.7514], ["Se", "1a", 0.8626, 0.8275, 0.2236], ["S", "1a", 0.3441, 0.3604, 0.2231]], "relaxed_in": "r²SCAN", "starting_structure": "a calculated one from the Open Quantum Materials Database"}, "ground_state": {"method": "r²SCAN", "program": "dft", "energy_above_hull_meV_per_atom": 24, "magnetic_order": "none"}, "notes_on_the_results": {"notes": ["Miller's ratio is the powder's d over the cube of the mean linear susceptibility. The run bounds its own numerical error at 0.02 pm/V in an entry of d."]}, "run_times": {"this_property": ["r²SCAN DFPT Raman tensors and χ⁽²⁾ with their ground state (8 atoms, 4×4×4 k-mesh, 384-point k-mesh for the density and further k-points of its own for the field's response): 58 min on 16 vCPUs (AMD EPYC)."]}}